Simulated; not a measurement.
{"formula": "CsGeCl3", "space_group": "R3m", "property": "Pockels effect", "method": {"name": "r²SCAN perturbation theory for χ⁽²⁾, the Raman tensors and the Born charges, and r²SCAN+rVV10 finite displacements for the vibrations at Γ, in a clamped cell at 0 K and at low optical frequency", "program": "The DFT code, with our own scripts for combining those by Veithen, Gonze and Ghosez's formula", "known_error": "In our tests on ten bulk crystals with gaps over 1.5 eV in r²SCAN, a main entry was typically 16% from the measured one and 0.6 to 1.3 times it, but three or four times off against films of AlN and GaN, and other entries were rougher."}, "notes": ["r is in Voigt's notation, with x along a and z along c. Symmetry gives the entries that aren't listed, and all change sign in the inverted crystal.", "Each largest value is over all polarisations of the light and directions of the field. The field's sense, which isn't given, is the one that makes r positive, and its parts' signs follow that.", "A field E changes the refractive index n by −n³rE/2.", "A direction in square brackets is a lattice vector's.", "The remaining notes are on the crystal's structure and ground state.", "The gap of a halide in r²SCAN+rVV10 is typically 25 to 35% too narrow, by our tests."], "structure": {"cell": {"a": 7.573, "c": 9.294}, "sites": [["Cs", "3a", 0, 0, 0], ["Ge", "3a", 0, 0, 0.4859], ["Cl", "9b", 0.1534, 0.8466, 0.3485]], "relaxed_in": "r²SCAN+rVV10", "starting_structure": "a calculated one from the Materials Project"}, "values": {"largest_r_pm_per_V": 27.5, "largest_n3r_pm_per_V": 212, "largest_n3r_over_the_permittivity_along_the_field_pm_per_V": 18.9, "of_the_largest_r": {"light_polarised": "at θ = 52° from z and φ = 30° from x", "field": "at θ = 66° from z and φ = 30° from x", "electrons_part_pm_per_V": 1.58, "ions_part_pm_per_V": 25.9, "clamped_permittivity_along_the_field": 11.4, "vibrations_that_give_most": [{"frequency_cm-1": 187, "part_pm_per_V": 22.7, "kinetic_energy": "64% on Cl and 36% on Ge"}, {"frequency_cm-1": 228, "part_pm_per_V": 4.11, "kinetic_energy": "65% on Cl and 35% on Ge"}]}, "of_the_largest_n3r": {"light_polarised": "along [1 −1 −1]", "field": "at θ = 66° from z and φ = 150° from x", "refractive_index": 1.979, "r_pm_per_V": 27.4, "electrons_part_pm_per_V": 1.47, "ions_part_pm_per_V": 25.9, "vibrations_that_give_most": [{"frequency_cm-1": 187, "part_pm_per_V": 22.8, "kinetic_energy": "64% on Cl and 36% on Ge"}, {"frequency_cm-1": 228, "part_pm_per_V": 4.0, "kinetic_energy": "65% on Cl and 35% on Ge"}]}, "of_the_largest_n3r_over_the_permittivity": {"light_polarised": "at θ = 52° from z and φ = 30° from x", "field": "at θ = 55° from z and φ = 30° from x", "refractive_index": 1.977, "r_pm_per_V": 27.0, "electrons_part_pm_per_V": 1.79, "ions_part_pm_per_V": 25.2, "clamped_permittivity_along_the_field": 11.0, "vibrations_that_give_most": [{"frequency_cm-1": 187, "part_pm_per_V": 20.5, "kinetic_energy": "64% on Cl and 36% on Ge"}, {"frequency_cm-1": 228, "part_pm_per_V": 5.71, "kinetic_energy": "65% on Cl and 35% on Ge"}]}, "r_pm_per_V": {"r51": -18.9, "r33": -14.1, "r22": 10.9, "r13": -9.45}, "electrons_parts_pm_per_V": {"r51": -1.06, "r33": -3.5, "r22": -0.29, "r13": -1.0}, "ions_parts_pm_per_V": {"r51": -17.8, "r33": -10.6, "r22": 11.2, "r13": -8.45}, "refractive_indices_for_light_polarised": {"across c": 1.996, "along c": 1.947}}, "ground_state": {"method": "r²SCAN+rVV10", "program": "dft", "energy_above_hull_meV_per_atom": 0, "magnetic_order": "none"}, "notes_on_the_results": {"notes": ["The electrons' response keeps r²SCAN's own gap, which is about 2.9 eV on its k-mesh, though a mesh can miss the band edges. The cell is clamped, as above its acoustic resonances, so the part that a piezoelectric strain adds is left out."]}, "run_times": {"this_property": ["r²SCAN DFPT Raman tensors and χ⁽²⁾ with their ground state (5 atoms, 5×5×5 k-mesh, 9×9×9 k-mesh for the density and further k-points of its own for the field's response): 46 s on 16 vCPUs (AMD EPYC).", "r²SCAN+rVV10 finite-difference Γ-point phonons with their ground state (5 atoms, 108 k-points): 19 s on 16 vCPUs (AMD EPYC).", "r²SCAN DFPT permittivity and Born charges with their ground state (5 atoms, 108 k-points, 500-point k-mesh for the density and further k-points of its own for the field's response): 58 s on 4 vCPUs (AMD EPYC).", "Together these used 21 vCPU-minutes."]}}